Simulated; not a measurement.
{"formula": "LaBiO2Te", "space_group": "I4mm", "property": "band gap under pressure", "method": {"name": "r²SCAN, from cells of slightly less and more volume with the shape and atoms relaxed, at 0 K", "program": "dft", "known_error": "In our tests of r²SCAN on nine mostly stiff crystals without moments, the gap's dE/d ln V was on average 1.0 eV from the measured one and its dE/dP 7 meV per GPa, though a soft crystal's error per GPa can be many times that."}, "notes": ["The slopes leave out spin–orbit coupling, which can change them.", "The remaining notes are on the crystal's structure and ground state.", "Without spin–orbit coupling, the gap in r²SCAN of a compound of Pb, Bi or Po can be far wider than the real one, as it is in PbTe and Bi₂Te₃.", "With spin–orbit coupling a gap in r²SCAN is usually too narrow, so it needn't be nearer the real one than the gap without."], "values": {"gap_slope_with_pressure_meV_per_GPa": 75.0, "gap_slope_with_log_volume_eV": -5.3, "least_direct_gap_slope_with_log_volume_eV": -5.43, "hydrostatic_bulk_modulus_GPa": 70.6}, "structure": {"cell": {"a": 4.068, "c": 12.886}, "sites": [["La", "2a", 0, 0, 0], ["Bi", "2a", 0, 0, 0.3128], ["O", "4b", 0, 0.5, 0.4005], ["Te", "2a", 0, 0, 0.6516]], "relaxed_in": "r²SCAN", "starting_structure": "a calculated one from the Open Quantum Materials Database"}, "ground_state": {"method": "r²SCAN", "program": "dft", "energy_above_hull_meV_per_atom": 51, "band_gap_eV": 1.15, "band_gap_with_spin_orbit_eV": 0.75, "magnetic_order": "none"}, "notes_on_the_results": {"notes": ["With 2% less and more volume (steps of 0.02 in ln V), and the shape and atoms relaxed, the pressure changes by +1.47 and −1.35 GPa, which is a bulk modulus of 70.6 GPa. Each 1% of volume changes a by 0.25% and c by 0.51%.", "The r²SCAN gap changes by +106 meV when squeezed and by −106 meV when stretched, so dE/d ln V is −5.30 eV and dE/dP is 75.0 meV per GPa.", "The least direct gap changes by +107 meV when squeezed and by −110 meV when stretched, so its dE/d ln V is −5.43 eV and its dE/dP is 76.9 meV per GPa."]}, "run_times": {"this_property": ["r²SCAN relaxation in a fixed cell, 5 runs (5 atoms, 400 k-points): from 12 s (1 step) to 23 s (4 steps) on 4 vCPUs (AMD EPYC), summing to 86 s.", "r²SCAN single point with band energies, 3 runs (5 atoms, 100 k-points): from 6 s to 7 s (both of those: bands at 41 k-points) on 4 vCPUs (AMD EPYC), summing to 20 s.", "Together these used 7.1 vCPU-minutes."]}}